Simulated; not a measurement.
{"formula": "Pd3Bi2S2", "space_group": "I2_13", "property": "surface energy and work function", "of": {"face": "(2 1 1)", "terminations": ["Pd, with S at 0.88 Å beneath it as cut", "S, with Bi at 0.31 Å beneath it as cut"]}, "method": {"name": "r²SCAN on a slab", "program": "dft", "known_error": "In our r²SCAN tests, work functions were 0.2 eV too low on average and up to 0.7 (37 faces of 16 crystals), and five elements' mean surface energies within 21% of measurement; compounds' are untested."}, "notes": ["The surface stress is rough: in our test on one face of a metal, it went from 0.8 to 1.9 N/m with the mesh and the thickness.", "The cut breaks 11.6 Pd–Bi (2.79 to 3.10 Å) and 3.5 Pd–S (2.34 Å) bonds per nm², besides 2.3 Bi–S (3.31 Å) contacts, for the two new faces together.", "The slab's two sides differ, so its energy and stress are their means, and any pair of numbers is in the order of the terminations.", "The slab is bare and stoichiometric. A learned potential (PET-OMat) chose its cut and starting positions, from which r²SCAN relaxed it, with its middle held. A reconstruction may have been missed, and no other thickness was tried.", "The values leave out spin–orbit coupling."], "structure": {"cell": {"a": 8.389}, "sites": [["Pd", "12b", 0.2814, 0, 0.25], ["Bi", "8a", 0.005, 0.005, 0.005], ["S", "8a", 0.2774, 0.2774, 0.2774]], "relaxed_in": "r²SCAN", "starting_structure": "a calculated one from the Materials Project", "slab": {"atoms": 42, "thickness_A": 10.3, "surface_cell": {"a": 7.27, "b": 11.86, "gamma": 90.0}}}, "values": {"mean_surface_energy_J_per_m2": 0.66, "work_function_eV": [4.66, 4.62], "mean_tensile_surface_stress_averaged_over_directions_N_per_m": 0.3, "outer_atoms_move_out_from_slab_middle_A": [{"Pd": -0.53}, {"S": -0.1}]}, "ground_state": {"method": "r²SCAN", "program": "dft", "energy_above_hull_meV_per_atom": 0, "magnetic_order": "none"}, "notes_on_the_results": {"notes": ["Another cut of this face gives 0.69 J/m², as the mean of its two sides."]}, "run_times": {"this_property": ["The learned potential PET-OMat, first guess at the structure, which DFT may not use (14 atoms): 9 s on 4 vCPUs (Intel Xeon).", "The learned potential PET-OMat, screening and relaxations of candidate slabs, 3 runs (at most 112 atoms): from 1.7 min (1 face) to 2.9 min (8 faces) on 16 vCPUs, summing to 6.4 min.", "r²SCAN relaxation in a fixed cell, 5 runs (cell with vacuum): from 50 s (28 atoms, 25 k-points, 7 steps) to 3.1 min (56 atoms, 15 k-points, 7 steps) on 16 vCPUs (AMD EPYC), summing to 9.4 min.", "r²SCAN single point, 6 runs: from 50 s (28 atoms, 64 k-points, cell with vacuum) to 6.2 min (56 atoms, 32 k-points, cell with vacuum) on 16 vCPUs, summing to 19 min.", "r²SCAN single point (14 atoms, 704 k-points): 9.4 min on 4 vCPUs (Intel Xeon Platinum 8259CL).", "r²SCAN single point, 2 runs: 6 s (14 atoms, 784 k-points) and 10 s (28 atoms, 352 k-points) on one H100 GPU.", "Together these used 9.9 vCPU-hours and 16 s of an H100.", "These runs were for 5 cuts of its faces together."]}}